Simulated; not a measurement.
{"formula": "Zr3TaN4", "space_group": "R-3m", "property": "phonon spectrum", "method": {"name": "harmonic phonons by finite displacements in r²SCAN", "program": "Our DFT code for the forces and phonopy 4.13 for the interpolation, with our own scripts for the force constants and sums", "known_error": "In our tests of r²SCAN, 11 of 136 crystals with a measured structure had an imaginary mode, and in 7 crystals whose lowest mode was at 20i to 73i cm⁻¹, VASP's lay within 9 cm⁻¹ of it."}, "notes": ["The force constants are from frozen waves at 8 distinct wavevectors, on a superlattice that is at least 12 Å across.", "The electrons are smeared by 0.15 eV, which weakens any anomaly that comes from the Fermi surface.", "The zone's boundary is listed only where a wave doubles the cell.", "In a metal an imaginary mode can depend on the functional: in our test on a compound without moments, one of about 70i cm⁻¹ in r²SCAN was a real 75 in PBEsol.", "The k-points can move a metal's low modes far: in our tests a denser mesh raised one by half in one metal, and made a large imaginary one real in another.", "The dispersion's lines are in the reciprocal axes of the conventional cell, and run from Γ up to the wave that doubles the primitive cell. A point with * is interpolated, which is least sure for the lowest branches, and can make a real mode imaginary.", "A negative frequency is an imaginary one.", "Wavevectors q are in the reciprocal axes of the conventional cell.", "The values leave out spin–orbit coupling."], "caution": "Some of these results are doubtful; see the notes after them.", "structure": {"cell": {"a": 3.21, "c": 31.351}, "sites": [["Zr", "3a", 0, 0, 0], ["Zr", "6c", 0, 0, 0.2483], ["Ta", "3b", 0, 0, 0.5], ["N", "6c", 0, 0, 0.1284], ["N", "6c", 0, 0, 0.3761]], "relaxed_in": "r²SCAN", "starting_structure": "a calculated one from the Alexandria database"}, "values": {"has_imaginary_modes": true, "most_imaginary_frequency_cm-1": -101, "most_imaginary_at": "q = (0, 1/2, 1)", "highest_frequency_cm-1": 538, "optical_frequencies_at_gamma_cm-1": [103, 103, 133, 133, 145, 149, 149, 206, 209, 467, 469, 480, 480, 496, 508, 508, 508, 513, 513, 525, 525], "frequencies_at_zone_boundary_cm-1": {"q = (0, 1/2, 1)": [-101, 43, 86, 125, 149, 159, 167, 191, 191, 193, 207, 213, 447, 456, 462, 478, 486, 488, 495, 496, 499, 504, 511, 525], "q = (1/2, 0, 1/2)": [-99, 45, 89, 134, 151, 155, 176, 181, 190, 191, 207, 214, 448, 450, 464, 469, 492, 492, 493, 498, 501, 507, 508, 522], "q = (0, 0, 3/2)": [62, 62, 80, 80, 96, 118, 127, 127, 156, 156, 185, 234, 472, 480, 486, 486, 490, 503, 503, 509, 513, 513, 527, 527]}, "dispersion_cm-1": {"(ζ, 0, 0)": {"ζ = 0": [0, 0, 0, 103, 103, 133, 133, 145, 149, 149, 206, 209, 467, 469, 480, 480, 496, 508, 508, 508, 513, 513, 525, 525], "ζ = 3/8*": [-37, 63, 92, 138, 148, 152, 164, 183, 184, 190, 203, 207, 438, 462, 468, 479, 481, 488, 490, 498, 510, 510, 520, 527], "ζ = 3/4": [67, 86, 106, 123, 132, 141, 155, 164, 164, 175, 190, 202, 445, 458, 470, 474, 481, 492, 505, 508, 514, 519, 530, 531], "ζ = 9/8*": [77, 79, 98, 103, 120, 123, 129, 144, 157, 167, 187, 218, 465, 471, 476, 480, 490, 500, 505, 506, 515, 521, 527, 528], "ζ = 3/2": [-101, 43, 86, 125, 149, 159, 167, 191, 191, 193, 207, 213, 447, 456, 462, 478, 486, 488, 495, 496, 499, 504, 511, 525]}, "(ζ, ζ, 0)": {"ζ = 0": [0, 0, 0, 103, 103, 133, 133, 145, 149, 149, 206, 209, 467, 469, 480, 480, 496, 508, 508, 508, 513, 513, 525, 525], "ζ = 1/6*": [73, 83, 109, 129, 140, 149, 154, 163, 177, 188, 196, 198, 456, 457, 468, 470, 478, 490, 496, 504, 510, 514, 532, 535], "ζ = 1/4": [-81, 51, 99, 119, 135, 164, 168, 170, 190, 195, 197, 210, 437, 451, 459, 464, 470, 477, 491, 496, 504, 507, 532, 534], "ζ = 1/3*": [22, 32, 73, 136, 142, 166, 171, 177, 183, 197, 200, 202, 426, 448, 450, 459, 472, 482, 483, 484, 506, 517, 528, 532], "ζ = 1/2": [-101, 43, 86, 125, 149, 159, 167, 191, 191, 193, 207, 213, 447, 456, 462, 478, 486, 488, 495, 496, 499, 504, 511, 525]}, "(0, 0, ζ)": {"ζ = 0": [0, 0, 0, 103, 103, 133, 133, 145, 149, 149, 206, 209, 467, 469, 480, 480, 496, 508, 508, 508, 513, 513, 525, 525], "ζ = 3/8*": [18, 18, 28, 101, 101, 131, 131, 146, 150, 150, 194, 219, 469, 470, 481, 481, 496, 508, 508, 508, 512, 512, 526, 526], "ζ = 3/4*": [36, 36, 55, 96, 96, 129, 129, 142, 153, 153, 185, 228, 470, 473, 483, 483, 494, 507, 507, 508, 512, 512, 526, 526], "ζ = 9/8*": [52, 52, 80, 87, 87, 127, 127, 130, 155, 155, 184, 232, 472, 478, 485, 485, 491, 505, 505, 509, 513, 513, 527, 527], "ζ = 3/2": [62, 62, 80, 80, 96, 118, 127, 127, 156, 156, 185, 234, 472, 480, 486, 486, 490, 503, 503, 509, 513, 513, 527, 527]}}, "density_of_states": {"bin_width_cm-1": 40, "percent_of_modes": [0, 5, 7, 14, 16, 6, 0, 0, 0, 0, 1, 18, 23, 8], "percent_imaginary": 2.3}, "mean_frequency_cm-1": null, "zero_point_energy_meV_per_atom": null, "vibrational_entropy_J_per_K_mol_atoms": null, "isochoric_heat_capacity_J_per_K_mol_atoms": null}, "ground_state": {"method": "r²SCAN", "program": "our DFT code", "energy_above_hull_meV_per_atom": 98, "magnetic_order": "none"}, "notes_on_the_results": {"notes": ["The imaginary modes weren't calculated again with more k-points, although too few can make one where the bands are steep.", "There are imaginary modes at 4 of the 8 wavevectors that were calculated. The lowest calculated mode is 101i cm⁻¹ at q = (0, 1/2, 1). It has 90% of its kinetic energy on Ta, and moves the atoms mostly perpendicular to c. Ta moves furthest. So the crystal, as calculated, would distort at 0 K, unless zero-point motion prevents it. Heat can make such a structure stable, which harmonic phonons can't show.", "The sums over the modes don't count as values, since they need every mode to be real. With every imaginary mode, which is 2.3% of all, taken as a real one of the same size, the sums over the zone give a mean frequency of 318 cm⁻¹, a zero-point energy of 59.1 meV per atom, and at 298 K an entropy of 22.3 and a heat capacity of 19.9 J/(K·mol of atoms). The lowest gap in the spectrum runs from 234 to 426 cm⁻¹."]}, "run_times": {"this_property": ["Our DFT code, r²SCAN single point (8 atoms, 1,024 k-points): 31 s on 4 vCPUs (Intel Xeon).", "Our DFT code, r²SCAN single point, 61 runs: from 9 s (8 atoms, 1,024 k-points) to 6.4 min (32 atoms, 256 k-points) on 16 vCPUs, summing to 82 min.", "phonopy, phonon spectrum and thermal properties from given force constants (8 atoms): 3 s on 4 vCPUs (AMD EPYC).", "phonopy, phonon density of states from given force constants (8 atoms): 3 s on 4 vCPUs (AMD EPYC).", "phonopy, phonon dispersion from given force constants (8 atoms): 1 s on 4 vCPUs (AMD EPYC).", "Together these used 22 vCPU-hours."]}}